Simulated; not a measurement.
{"formula": "CuGaI2Br2", "space_group": "P1", "property": "relaxed structure and formation energy", "method": {"name": "r²SCAN+rVV10", "program": "dft"}, "notes": ["A learned potential took the relaxation's first steps, and DFT finished it. No distortion of lower symmetry was looked for, except any that an order of spins or orbitals brings, so the crystal may be unstable against one.", "The values with spin–orbit coupling rest on a further run, with no atom moved. All the others leave it out.", "The hull is built from a list of measured and predicted phases of these elements, in the same method. Most of those were relaxed by a learned potential and then loosely by DFT, which in a few left the potential's cell as it was.", "In our tests the cohesive energies of 22 transition metals missed by 0.4 eV per atom on average, and a compound carries its elements' errors in proportion.", "A label such as I1 counts that element's sites, in the structure's order.", "Our list of phases has no other structure of this formula, so none was compared.", "r²SCAN binds monovalent Cu in halides too weakly against divalent Cu and the metal, by 0.3 to 0.5 eV for each Cu atom in our tests against measurement. So it makes the real CuCl, CuBr and CuI unstable, and halides with less Cu too stable.", "r²SCAN+rVV10 puts Cu's and Ag's filled d levels too high, so such a compound's gap is typically 1 to 2 eV too narrow, and can close."], "structure": {"cell": {"a": 5.846, "b": 5.867, "c": 6.816, "alpha": 114.3, "beta": 113.63, "gamma": 90.45}, "sites": [["Cu", "1a", 0, 0, 0], ["Ga", "1a", 0.7553, 0.2359, 0.5004], ["I", "1a", 0.138, 0.6125, 0.7552], ["I", "1a", 0.3856, 0.3739, 0.2442], ["Br", "1a", 0.6378, 0.1209, 0.7476], ["Br", "1a", 0.8658, 0.8814, 0.2507]], "relaxed_in": "r²SCAN+rVV10", "before_relaxation": {"source": "a calculated one from the Open Quantum Materials Database", "space_group": "P1", "cell": {"a": 6.101, "b": 6.108, "c": 6.93, "alpha": 114.74, "beta": 114.2, "gamma": 90.33}, "sites": [["Cu", "1a", 0, 0, 0], ["Ga", "1a", 0.7542, 0.2387, 0.4999], ["I", "1a", 0.1241, 0.6135, 0.756], ["I", "1a", 0.3813, 0.3614, 0.2425], ["Br", "1a", 0.6505, 0.1254, 0.7497], ["Br", "1a", 0.8634, 0.8944, 0.25]]}}, "values": {"formation_energy_eV_per_atom": -0.596, "energy_above_hull_meV_per_atom": 6, "cohesive_energy_eV_per_atom": 2.77, "band_gap_eV": 2.12, "gap_is_direct": true, "least_direct_gap_eV": 2.12, "density_g_per_cm3": 4.76, "volume_Å3_per_atom": 31.83, "magnetic_order": "none", "formation_energy_with_spin_orbit_eV_per_atom": -0.588, "band_gap_with_spin_orbit_eV": 2.04, "least_direct_gap_with_spin_orbit_eV": 2.04, "dimensions_of_bonding": 3, "is_polar": true, "nearest_neighbours_Å": {"Ga–Br": 2.37, "Cu–Br": 2.46, "Ga–I": 2.56}, "neighbours": {"Cu": "2 Br at 2.46 Å and 2 I at 2.56 and 2.57 Å [CuBr₂I₂ tetrahedron, angles 107 to 113°]", "Ga": "2 Br at 2.37 Å and 2 I at 2.56 Å [GaBr₂I₂ tetrahedron]", "I1": "1 Ga at 2.56 Å and 1 Cu at 2.57 Å (Ga–I–Cu 108°)", "I2": "1 Ga at 2.56 Å and 1 Cu at 2.56 Å (Ga–I–Cu 107°)", "Br1": "1 Ga at 2.37 Å and 1 Cu at 2.46 Å (Ga–Br–Cu 109°)", "Br2": "1 Ga at 2.37 Å and 1 Cu at 2.46 Å (Ga–Br–Cu 110°)"}, "shortest_distances_of_other_pairs_Å": {"Cu–Ga": 3.94}, "lowest_mixture_of_other_formulas": [{"formula": "CuGaBr4", "space_group": "P-42c", "share_of_atoms": 0.5, "formation_energy_eV_per_atom": -0.753, "structure_is_from": "the Materials Project"}, {"formula": "CuGaI4", "space_group": "I-4", "share_of_atoms": 0.5, "formation_energy_eV_per_atom": -0.452, "structure_is_from": "the Materials Project"}], "energy_above_that_mixture_meV_per_atom": 6}, "notes_on_the_results": {"notes": ["Through its 2 I and 2 Br, Cu shares corners with 4 Ga. Through its 2 I and 2 Br, Ga shares corners with 4 Cu.", "The formation energy is relative to fcc Cu, α-Ga, solid I₂ and solid Br₂.", "No moments survive from a start with parallel spins.", "The band gap is direct, at Γ."], "on_the_method": {"known_error": "On compounds with a large volume per atom in our tests, it missed measured formation enthalpies by 0.06 eV per atom and volumes by 1.7% on average. Its competing phases and elements may have used any of our builds. Put on one zero, their energies agreed within 0.13 meV per atom in nine of ten, but about one magnetic run in fifty ended in another state."}}, "run_times": {"relaxation_and_ground_state": ["The learned potential PET-MAD, first guess at the structure, which DFT may not use (6 atoms): 18 s on 4 vCPUs (AMD EPYC).", "r²SCAN+rVV10 single point, 2 runs (6 atoms): 11 s (36 k-points) and 27 s (48 k-points, spin-polarised) on 4 vCPUs (Intel Xeon).", "r²SCAN+rVV10 single point (6 atoms, 240 k-points): 18 s on 16 vCPUs (Intel Xeon).", "r²SCAN+rVV10 relaxation (6 atoms, 48 k-points, 6 steps): 17 s on 16 vCPUs (Intel Xeon).", "r²SCAN+rVV10 single point with band energies (6 atoms, 4×4×4 k-mesh, bands at 196 k-points): 30 s on 16 vCPUs (Intel Xeon).", "r²SCAN+rVV10 single point with band energies (6 atoms, 4×4×4 k-mesh, bands at 7 k-points): 17 s on 4 vCPUs (Intel Xeon).", "r²SCAN+rVV10+SOC single point with band energies (6 atoms, 36 k-points, bands at 10 k-points): 17 s on 16 vCPUs (Intel Xeon).", "Together these used 27 vCPU-minutes."]}}